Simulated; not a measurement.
{"material": "amorphous SiO₂/largely crystalline HfO₂ with an oxide layer of 50% Ta and 50% Tl", "family": "dipole layers between amorphous silica and largely crystalline hafnia", "design": {"dopant": "Tl", "codopant": "Ta", "share": 50}, "added_cations_1e14_per_cm2": {"Ta": 3.63, "Tl": 3.63}, "method": "Learned potentials made this structure. NEP89 quenched the two films, and PET-MAD relaxed them, and then, with every mass set to 25 u, melted the middle of the stack at 5000 K, held it at 3200 K for 4.5 ps, cooled it to 1400 K in 9 ps and then to 100 K, and relaxed it. r²SCAN at 500 eV (PAW, Γ point, dipole correction) then relaxed it for up to 12 steps, towards 0.12 eV/Å. Atoms tagged 0 stayed where the potentials put them, and those tagged 2 moved as one body. The undoped stacks' and crystalline oxides' values were calculated beforehand in the DFT code, with the same PAW files. A threshold shift is the vacuum step of a blank, which is the same stack with a layer of HfO₂, less this stack's.", "check_against_measurements": "This method missed its check: for six elements, differences between mean shifts were 0.32 V off, where 0.25 was allowed and predicting no change gives 0.44. That supports a large change's direction, and not its size. The other quantities are unchecked. No measured shift was compared for Tl.", "limits": "There is no silicon channel, gate metal or fixed charge, and the layer was put at the interface by hand. The potentials have no explicit long-range electrostatics. PET-MAD's energies favour large dipoles more than r²SCAN's do, so it probably exaggerates differences between layers. The slab's free faces can set its gap. The melt's height is fixed by an assumed volume for each oxide, which the added thickness mostly repeats.", "note": "This is one small glass. Its step scatters from glass to glass by 0.6 to 1.2 V, depending on the layer, so only the mean of many is a prediction. A state's shares are as the DFT code divides it among the atoms, and another division would give other shares.", "zero_of_the_shifts": "The blank only adds HfO₂ to HfO₂, which should shift nothing, yet its vacuum step lies 0.26 ± 0.05 V from that of the stack with no layer, for an unknown cause. So the zero of these shifts is unsure by about that much, and those from the blank were mostly more negative than the measured ones.", "threshold_shift_of_all_cells_V": {"mean": -0.627, "standard_error": 0.073, "cells": 128, "mean_from_the_stack_with_no_layer": -0.362}, "r2SCAN": {"vacuum_step_hafnia_less_silica_eV": -0.527, "slab_gap_eV": 3.682, "highest_filled_state_shares": {"O": 0.59, "Si": 0.03, "Hf": 0.0, "Ta": 0.0, "Tl": 0.38}, "lowest_empty_state_shares": {"O": 0.32, "Si": 0.03, "Hf": 0.01, "Ta": 0.01, "Tl": 0.63}, "threshold_shift_V": -1.058, "largest_force_left_eV_per_angstrom": 0.067, "dopants": {"Ta": {"effective_coordination_number": 4.61, "oxygen_bond_angstrom": 1.923, "share_of_its_oxygens_on_Si": 0.11, "share_of_its_oxygens_on_Hf": 0.72}, "Tl": {"effective_coordination_number": 3.41, "oxygen_bond_angstrom": 2.58, "share_of_its_oxygens_on_Si": 0.43, "share_of_its_oxygens_on_Hf": 0.5}}, "Si_O_Si_bridges": 45, "oxygens_on_one_Si": 6, "O_O_bonds": 0}, "structure_from_the_learned_potentials": {"cell_angstrom": [10.5, 10.5, 29.0], "elements": "O O Si O O O O Si O O O Si O O O Si O Si Si O O O O O O O Si O Si Si O O O Si O O Si O Si O Si O O O O Si O O Si O Si O O O O Si O O Si O O Si Si O O Si Si O Si Si O O O Hf O Hf O Hf Hf Hf Hf Hf O O O O O Hf O O O O O O O Hf O Hf O Hf O Hf O O Hf O Hf O Hf O O O Hf O O O O Hf O O O O O Hf O Hf Hf O O O Hf O Hf O O O O Hf O Hf O O O O O O O O O Ta O O Ta Tl Tl Ta O O Tl Ta O Tl O O", "tags": "01110110011110011111010011011001010100000110011000001100011110110000110111122212122222121112121122212221112212111122212212121121121111112222212111111111111111111111", "positions_angstrom": [[8.967, 6.445, 8.06], [8.748, 9.27, 12.12], [1.612, 4.511, 11.935], [5.03, 7.147, 9.193], [9.405, 0.626, 7.946], [6.804, 8.095, 13.521], [8.041, 5.986, 12.529], [9.169, 3.607, 6.191], [5.308, 5.463, 5.232], [8.088, 2.118, 16.588], [7.157, 0.393, 12.697], [7.11, 9.234, 12.428], [2.753, 1.241, 11.269], [7.286, 8.563, 7.824], [1.901, 3.538, 7.473], [2.732, 9.138, 13.587], [8.665, 0.746, 10.447], [2.072, 4.387, 8.888], [9.715, 10.477, 9.426], [2.811, 9.551, 9.619], [4.008, 9.13, 7.313], [3.698, 4.704, 9.056], [6.119, 5.39, 7.665], [0.86, 5.498, 8.734], [7.573, 6.139, 15.165], [9.768, 1.278, 12.943], [3.455, 10.267, 8.308], [3.342, 7.588, 13.473], [2.092, 10.385, 10.84], [6.698, 5.622, 6.113], [3.082, 10.198, 5.151], [0.593, 0.163, 10.198], [2.336, 0.606, 7.484], [8.72, 0.422, 12.062], [7.866, 4.524, 5.766], [1.144, 3.267, 12.881], [9.377, 0.523, 6.319], [7.292, 7.122, 5.758], [1.704, 3.716, 5.87], [3.676, 7.601, 5.017], [1.979, 0.696, 5.89], [2.028, 9.392, 12.152], [6.08, 9.025, 11.169], [3.804, 6.419, 7.197], [4.608, 0.813, 8.831], [4.167, 6.338, 12.823], [3.728, 4.346, 15.605], [8.884, 2.026, 5.867], [8.414, 7.812, 8.734], [9.402, 3.874, 7.776], [4.685, 5.792, 8.388], [0.396, 0.261, 5.742], [1.777, 3.896, 10.417], [0.313, 5.551, 12.026], [2.661, 4.949, 5.308], [9.754, 5.168, 8.681], [0.123, 4.007, 5.509], [9.114, 4.99, 10.164], [10.126, 2.841, 13.291], [5.083, 6.689, 11.532], [7.491, 7.284, 10.011], [7.172, 8.71, 6.19], [9.226, 5.135, 11.78], [3.012, 5.217, 12.433], [8.358, 9.813, 5.821], [4.127, 9.036, 5.696], [3.829, 6.07, 5.614], [2.122, 2.226, 5.314], [5.935, 7.552, 10.456], [6.98, 6.469, 13.722], [5.762, 9.239, 5.524], [9.52, 8.868, 9.199], [3.569, 1.281, 19.697], [7.439, 6.498, 17.123], [6.722, 0.823, 18.082], [3.91, 9.271, 22.448], [0.409, 5.39, 23.928], [2.157, 1.434, 23.551], [2.26, 5.972, 19.894], [7.406, 4.027, 22.458], [5.769, 0.105, 19.82], [2.159, 6.687, 23.556], [9.148, 5.437, 21.976], [7.41, 7.835, 23.983], [9.146, 0.186, 21.965], [0.408, 7.832, 23.978], [4.012, 9.364, 20.34], [0.408, 4.024, 22.453], [5.373, 3.724, 18.282], [7.405, 9.59, 20.311], [0.676, 4.114, 20.315], [5.661, 8.156, 22.167], [9.298, 10.271, 15.556], [2.157, 5.436, 21.972], [7.336, 4.442, 20.115], [4.377, 10.16, 16.158], [7.406, 2.582, 23.98], [7.408, 9.273, 22.448], [9.155, 2.91, 22.164], [7.217, 2.793, 18.484], [9.157, 8.157, 22.164], [0.407, 9.272, 22.449], [7.402, 0.14, 23.922], [0.756, 1.262, 19.91], [9.443, 4.919, 19.296], [6.262, 10.483, 15.55], [9.154, 1.436, 23.55], [5.656, 2.91, 22.166], [2.137, 2.673, 19.867], [5.659, 5.439, 21.974], [2.098, 8.031, 19.034], [7.532, 8.511, 16.91], [9.165, 0.744, 19.94], [5.444, 5.821, 13.743], [3.91, 0.137, 23.921], [2.16, 2.907, 22.161], [0.408, 2.58, 23.973], [10.268, 8.148, 18.823], [5.655, 0.187, 21.962], [3.908, 7.831, 23.978], [5.001, 9.621, 18.11], [2.158, 8.157, 22.164], [0.292, 6.46, 19.79], [5.66, 6.686, 23.561], [3.764, 8.216, 16.435], [4.084, 7.831, 18.357], [5.656, 1.433, 23.551], [5.802, 6.574, 18.267], [3.672, 4.154, 20.356], [0.4, 0.139, 23.921], [2.223, 10.156, 19.672], [8.73, 6.822, 18.639], [5.377, 5.244, 19.799], [4.108, 6.757, 20.269], [10.475, 4.572, 17.552], [0.277, 9.405, 20.324], [7.405, 5.39, 23.938], [9.157, 6.687, 23.56], [3.905, 2.579, 23.98], [3.908, 4.023, 22.455], [2.155, 0.184, 21.968], [9.265, 2.654, 18.859], [3.908, 5.389, 23.93], [3.213, 5.65, 18.147], [0.415, 1.542, 16.584], [9.897, 3.318, 14.819], [2.012, 10.273, 17.608], [2.165, 3.158, 17.974], [9.047, 3.633, 12.369], [9.797, 2.996, 16.708], [4.156, 1.691, 16.488], [7.285, 1.7, 20.234], [3.797, 3.429, 17.123], [6.511, 1.897, 8.165], [4.775, 2.008, 10.98], [0.61, 10.039, 16.261], [3.891, 10.09, 14.168], [9.297, 10.155, 18.251], [5.93, 2.46, 14.34], [7.765, 10.326, 16.681], [1.534, 9.422, 14.738], [1.95, 6.24, 15.792], [7.986, 4.563, 17.591], [0.226, 8.307, 16.912]]}, "structure_after_r2SCAN": {"cell_angstrom": [10.5, 10.5, 29.0], "elements": "O O Si O O O O Si O O O Si O O O Si O Si Si O O O O O O O Si O Si Si O O O Si O O Si O Si O Si O O O O Si O O Si O Si O O O O Si O O Si O O Si Si O O Si Si O Si Si O O O Hf O Hf O Hf Hf Hf Hf Hf O O O O O Hf O O O O O O O Hf O Hf O Hf O Hf O O Hf O Hf O Hf O O O Hf O O O O Hf O O O O O Hf O Hf Hf O O O Hf O Hf O O O O Hf O Hf O O O O O O O O O Ta O O Ta Tl Tl Ta O O Tl Ta O Tl O O", "tags": "01110110011110011111010011011001010100000110011000001100011110110000110111122212122222121112121122212221112212111122212212121121121111112222212111111111111111111111", "positions_angstrom": [[8.967, 6.445, 8.06], [8.757, 8.815, 12.039], [1.685, 4.069, 11.858], [5.007, 7.151, 9.21], [9.405, 0.626, 7.946], [7.0, 7.526, 13.597], [8.114, 5.523, 12.448], [9.169, 3.607, 6.191], [5.308, 5.463, 5.232], [8.317, 1.025, 16.419], [7.241, -0.087, 12.81], [7.174, 8.748, 12.566], [2.811, 1.008, 11.355], [7.286, 8.563, 7.824], [1.901, 3.538, 7.473], [2.798, 8.555, 13.375], [8.612, 0.434, 10.463], [2.056, 4.364, 8.872], [9.748, 10.404, 9.394], [2.814, 9.479, 9.562], [4.008, 9.13, 7.313], [3.666, 4.73, 9.061], [6.119, 5.39, 7.665], [0.86, 5.498, 8.734], [7.667, 5.279, 15.013], [9.858, 0.782, 12.84], [3.455, 10.267, 8.308], [3.424, 7.064, 13.029], [2.103, 10.206, 10.84], [6.698, 5.622, 6.113], [3.082, 10.198, 5.151], [0.614, 0.091, 10.199], [2.336, 0.606, 7.484], [8.732, -0.038, 12.036], [7.866, 4.524, 5.766], [1.238, 2.802, 12.773], [9.377, 0.523, 6.319], [7.292, 7.122, 5.758], [1.704, 3.716, 5.87], [3.676, 7.601, 5.017], [1.979, 0.696, 5.89], [2.055, 9.082, 12.036], [5.985, 8.58, 11.444], [3.804, 6.419, 7.197], [4.608, 0.813, 8.831], [4.312, 5.786, 12.59], [3.99, 3.273, 15.364], [8.884, 2.026, 5.867], [8.414, 7.812, 8.734], [9.402, 3.874, 7.776], [4.685, 5.792, 8.388], [0.396, 0.261, 5.742], [1.737, 3.629, 10.28], [0.423, 5.134, 12.055], [2.661, 4.949, 5.308], [9.754, 5.168, 8.681], [0.123, 4.007, 5.509], [9.173, 4.832, 10.148], [10.232, 2.337, 13.17], [5.323, 6.03, 11.323], [7.525, 7.222, 9.986], [7.172, 8.71, 6.19], [9.342, 4.735, 11.753], [3.162, 4.641, 12.282], [8.358, 9.813, 5.821], [4.127, 9.036, 5.696], [3.829, 6.07, 5.614], [2.122, 2.226, 5.314], [5.977, 7.266, 10.483], [7.069, 5.887, 13.667], [5.762, 9.239, 5.524], [9.597, 8.806, 9.109], [3.847, 0.095, 19.512], [7.727, 5.403, 16.99], [6.955, -0.308, 17.907], [4.215, 8.022, 22.217], [0.714, 4.141, 23.697], [2.462, 0.185, 23.32], [2.537, 4.793, 19.696], [7.711, 2.778, 22.227], [6.074, -1.109, 19.622], [2.464, 5.438, 23.325], [9.453, 4.188, 21.745], [7.715, 6.586, 23.752], [9.451, -1.063, 21.734], [0.713, 6.584, 23.748], [4.301, 8.158, 20.127], [0.713, 2.775, 22.222], [5.689, 2.639, 18.062], [7.688, 8.346, 20.064], [0.988, 2.947, 20.101], [5.966, 6.908, 21.936], [9.44, 9.178, 15.331], [2.462, 4.187, 21.742], [7.632, 3.264, 19.906], [4.516, 9.195, 16.036], [7.711, 1.333, 23.75], [7.713, 8.024, 22.217], [9.46, 1.662, 21.933], [7.488, 1.647, 18.312], [9.462, 6.908, 21.933], [0.712, 8.023, 22.218], [7.708, -1.109, 23.691], [1.044, 0.1, 19.735], [9.729, 3.797, 19.19], [6.417, 9.404, 15.403], [9.459, 0.187, 23.319], [5.961, 1.661, 21.936], [2.431, 1.493, 19.619], [5.964, 4.19, 21.743], [2.385, 6.853, 18.768], [7.776, 7.428, 16.845], [9.499, -0.407, 19.73], [5.501, 5.343, 13.63], [4.214, -1.112, 23.69], [2.465, 1.658, 21.93], [0.713, 1.331, 23.742], [10.572, 6.976, 18.603], [5.96, -1.062, 21.732], [4.214, 6.582, 23.747], [5.206, 8.493, 17.909], [2.463, 6.908, 21.933], [0.59, 5.336, 19.664], [5.965, 5.437, 23.33], [3.983, 7.149, 16.192], [4.354, 6.673, 18.07], [5.961, 0.184, 23.32], [6.071, 5.431, 18.058], [3.976, 2.954, 20.121], [0.705, -1.11, 23.69], [2.53, 8.978, 19.456], [9.018, 5.682, 18.504], [5.66, 4.087, 19.6], [4.37, 5.572, 20.036], [10.777, 3.532, 17.451], [0.577, 8.231, 20.092], [7.71, 4.141, 23.707], [9.462, 5.438, 23.329], [4.21, 1.33, 23.749], [4.213, 2.774, 22.224], [2.46, -1.065, 21.737], [9.546, 1.546, 18.67], [4.213, 4.14, 23.699], [3.498, 4.427, 17.914], [0.572, 0.532, 16.308], [10.013, 2.636, 14.74], [2.246, 9.214, 17.397], [2.404, 1.982, 17.741], [9.188, 3.192, 12.256], [9.998, 2.024, 16.564], [4.477, 0.706, 16.424], [7.611, 0.499, 20.038], [4.03, 2.483, 16.958], [6.498, 1.946, 8.221], [4.86, 1.725, 11.154], [0.725, 9.025, 16.131], [3.962, 9.397, 14.084], [9.657, 9.08, 17.99], [6.288, 1.846, 14.484], [7.935, 9.231, 16.483], [1.627, 8.535, 14.555], [2.183, 5.271, 15.481], [8.305, 3.429, 17.357], [0.471, 7.204, 16.688]]}, "run_times": ["melt and quench of 2 cells with the learned potential PET-MAD, 64 runs (164 atoms): 2,117 to 5,622 s each on 4 vCPUs (AMD EPYC, Intel Xeon).", "r²SCAN relaxation, 128 runs (164 atoms): 115 to 777 s each on 16 vCPUs (AMD EPYC, Intel Xeon).", "HSE06 single point, 4 runs (164 atoms): 643 to 810 s each on 16 vCPUs (AMD EPYC)."]}